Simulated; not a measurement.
{"formula": "Rh4Ge3As", "space_group": "Pm", "property": "plasma frequency and Fermi velocity", "method": {"name": "r²SCAN", "program": "The DFT code and BoltzTraP2 26.3.1", "known_error": "In our tests on 28 metals, its plasma frequencies missed the measured ones by 13% in the median and were mostly too high, most of all in the magnets Fe and FeSn, at 1.7 and 2.6 times the measured."}, "notes": ["BoltzTraP2 interpolated the bands from 468 irreducible k-points. The sums over the Fermi surface are at 300 K, without spin–orbit coupling. The plasma frequency is Drude's, unscreened. All electrons are taken to have one mean free path λ, which isn't calculated. Correlations that make electrons heavier are left out."], "structure": {"cell": {"a": 5.601, "b": 3.443, "c": 6.315, "beta": 89.95}, "sites": [["Rh", "1a", 0, 0, 0], ["Rh", "1a", 0.496, 0, 0.9062], ["Rh", "1b", 0.0004, 0.5, 0.4087], ["Rh", "1b", 0.4976, 0.5, 0.5043], ["Ge", "1a", 0.3103, 0, 0.2759], ["Ge", "1a", 0.8004, 0, 0.6275], ["Ge", "1b", 0.6871, 0.5, 0.1336], ["As", "1b", 0.186, 0.5, 0.7772]], "relaxed_in": "r²SCAN", "starting_structure": "a calculated one from the Open Quantum Materials Database"}, "values": {"plasma_frequency_eV": 3.43, "rms_fermi_velocity_1e5_m_per_s": 4.9, "resistivity_times_mean_free_path_1e-16_ohm_m2": 23.0, "lowest_plasma_frequency_eV": 1.72, "highest_plasma_frequency_eV": 5.11, "resistivity_times_mean_free_path_along_best_axis_1e-16_ohm_m2": 11.3, "resistivity_times_mean_free_path_along_worst_axis_1e-16_ohm_m2": 76.4}, "ground_state": {"method": "r²SCAN", "program": "dft", "energy_above_hull_meV_per_atom": 0, "magnetic_order": "none"}, "notes_on_the_results": {"notes": ["The plasma frequency is 5.11 eV along b, 2.50 along c and 1.72 along a, with a root mean square of 3.43. On their own k-mesh, these sums have 0.29 states per eV and atom at the Fermi level.", "The resistivity times λ is 11.3 × 10⁻¹⁶ Ω m² along b, 34.9 along c and 76.4 along a, with a harmonic mean of 23.0."]}, "run_times": {"this_property": ["r²SCAN single point with band energies, 3 runs (8 atoms, 360 k-points): from 16 s (bands at 171 k-points) to 19 s (bands at 320 k-points) on 16 vCPUs (AMD EPYC), summing to 53 s.", "BoltzTraP2, band interpolation and Boltzmann transport, 2 runs (8 atoms, 4 bands): 5 s (171 irreducible k-points) and 6 s (468 irreducible k-points) on 4 vCPUs (AMD EPYC).", "Together these used 15 vCPU-minutes."]}}